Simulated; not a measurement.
{"formula": "MgAg6In", "space_group": "Amm2", "property": "optical response and colour of a metal", "method": {"name": "r²SCAN", "program": "dft", "known_error": "In our tests on 21 metals, its reflectance near 633 nm missed the measured one by 4 percentage points in the median, but by 19 to 28 in copper, TiN and AuAl₂, and in an earlier test by 38 in VN."}, "notes": ["The spectrum is that of independent particles, without local fields or spin–orbit coupling. The free electrons' damping isn't calculated, but taken as 0.1 eV. The transitions between bands are smeared by 0.1 eV, and their lifetimes, which would smooth peaks and dips, are left out.", "A reflectance is a flat surface's at normal incidence, and the colour is that of its mirror reflection in daylight. They and ε are means over polarisations. The film is free-standing and has that mean ε, and the sunlight is AM1.5G. The sphere is far smaller than the wavelength, and a value for a range is a mean over photon energy.", "r²SCAN puts the filled d bands of Ag too high, so any transitions from them begin too low, in a true metal by some tenths of an eV.", "The lowest plasmon is taken as the first energy at which ε₁ rises through zero with an ε₂ under 2, or under 5 if that zero is sharp. The strongest peak of energy loss can lie far higher."], "structure": {"cell": {"a": 4.788, "b": 5.801, "c": 10.302}, "sites": [["Mg", "2a", 0, 0, 0], ["Ag", "2a", 0, 0, 0.4976], ["Ag", "2b", 0.5, 0, 0.162], ["Ag", "4d", 0, 0.2474, 0.251], ["Ag", "4e", 0.5, 0.2499, 0.9122], ["In", "2b", 0.5, 0, 0.6622]], "relaxed_in": "r²SCAN", "starting_structure": "a calculated one from the Alexandria database"}, "values": {"unscreened_plasma_energy_of_free_electrons_eV": 7.34, "least_unscreened_plasma_energy_over_polarisations_eV": 6.65, "polarisation_of_plasmon_and_onset": "along a", "lowest_plasmon_eV": 7.68, "interband_onset_eV": null, "reflectance_percent": {"450 nm": 77, "550 nm": 79, "633 nm": 86, "650 nm": 87}, "permittivity_at_633_nm": {"ε1": -18, "ε2": 6.5}, "interband_ε2": {"0.5 eV": 94, "0.75 eV": 52, "1 eV": 34, "1.25 eV": 17, "1.5 eV": 10, "2 eV": 5.7, "3 eV": 4.3, "5 eV": 3.6}, "plasmonic_quality_−ε1/ε2_at_633_nm": 2.8, "colour_CIELAB": {"L*": 92, "a*": 2, "b*": 4, "C*": 4}, "sunlight_absorbed_by_an_opaque_piece_percent": 15, "daylight_through_a_10_nm_film_percent": 39, "width_of_hyperbolic_range_eV": 0.0, "absorption_of_a_small_sphere_in_water_um2_per_um3": {"400 to 700 nm": 24, "700 to 1350 nm": 1.3}, "mean_interband_ε2_from_800_to_2500_nm": 36}, "ground_state": {"method": "r²SCAN", "program": "dft", "energy_above_hull_meV_per_atom": 7, "magnetic_order": "none"}, "notes_on_the_results": {"notes": ["The free electrons' plasma energy is 7.34 eV (8.1 along a, 6.6 along b and 7.2 along c). The plasmon is given for light polarised along a, where the crystal conducts best. With the transitions between bands, the lowest plasmon lies at 7.68 eV, where that polarisation's ε₁ rises through zero and ε₂, with the free electrons' part, is 1.7. By axis, the lowest plasmons are: 7.68 eV along a, 7.30 eV along b and 7.32 eV along c.", "Up to 8 eV, the mean ε₂ of the transitions between bands has a local peak of 5.3 at 3.2 eV. For light polarised along a, the ε₂ of the transitions between bands is already over 1 at 0.3 eV, the lowest energy that is looked at, so no onset is given. A clear window, in which it stays under 1 just above the plasmon, is looked for only where the plasmon lies under 5 eV.", "At 633 nm, by axis, ε is −13 + 7.4i along a, −23 + 6.8i along b and −19 + 5.2i along c. Depending on the polarisation, it reflects 79% along a, 89% along b and 89% along c, a contrast of 11 points by the unrounded values.", "Between 0.5 and 5 eV, a small sphere of it in water absorbs with its most prominent peak at 3.68 eV, where its cross-section for each volume is 115 μm² per μm³ and ε is −3.6 + 3.2i for the polarisation that absorbs most. The sphere's plasmon needs ε₁ near −3.5 and a small ε₂.", "From 7.31 eV to 7.67 eV, ε₁ is negative for one polarisation and positive for another. But to count as hyperbolic it has to be larger in size than ε₂ in both, and no such range is 0.05 eV wide. Within that stretch it comes nearest at 7.59 eV, where ε is −0.13 + 1.7i along a, 0.14 + 1.8i along b and 0.14 + 1.8i along c."]}, "run_times": {"this_property": ["r²SCAN single point with independent-particle optics (8 atoms, 420 k-points, 210-point k-mesh for the optics, 114 bands, k·p interpolation between the k-points): 2.5 min on 4 vCPUs (Intel Xeon)."]}}